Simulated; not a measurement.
{"formula": "Y3PtIn3Sn2", "space_group": "P-62m", "property": "Mössbauer parameters", "of": {"nucleus": "119Sn"}, "method": {"name": "r²SCAN", "program": "dft", "known_error": "In our tests its isomer shifts missed 27 measured ones by 0.12 mm/s on average, and its splittings were typically a quarter off, and too large for tin(II)."}, "notes": ["The parameters are for atoms at rest. Velocities are for the γ ray of 23.87 keV. The splitting has the sign of eQVzz, for the excited level's tabulated quadrupole moment Q of −132 mb (Stone, IAEA, INDC(NDS)-0833, 2021).", "The isomer shift is against CaSnO₃ or SnO₂, from the density at the nucleus by a straight line that is fitted to the measured shifts of 27 sites. How well it ranks similar crystals hasn't been tested.", "Spin–orbit coupling is left out, which can move the gradients at and beside Pt, In and Sn. In our tests it moved some heavy elements' by next to nothing, and Bi's in Bi₂Se₃ by over half."], "values": {"sites": {"Sn": {"isomer_shift_mm_per_s": 1.83, "quadrupole_splitting_mm_per_s": 1.36, "Vzz_1e21_V_per_m2": -16.3, "asymmetry": 0, "Vzz_axis": "along c"}}}, "structure": {"cell": {"a": 7.586, "c": 4.404}, "sites": [["Y", "3f", 0.392, 0, 0], ["Pt", "1a", 0, 0, 0], ["In", "3g", 0.7641, 0, 0.5], ["Sn", "2d", "1/3", "2/3", 0.5]], "relaxed_in": "r²SCAN", "starting_structure": "a calculated one from the Alexandria database"}, "ground_state": {"method": "r²SCAN", "program": "dft", "energy_above_hull_meV_per_atom": 24, "magnetic_order": "none"}, "notes_on_the_results": {"notes": ["By Löwdin's projections, Sn's valence shell holds 1.27 s and 3.06 p electrons, of which the p orbital along the axis of Vzz holds 1.18 electrons, and the two across it 0.94 each on average. These counts move charge from anions to cations, so they compare only between sites with like neighbours, and to about 0.03 electron. In our tests such counts followed large changes of a gradient, but not always those of about 10%. In a few test crystals an s electron was worth about +3.6 mm/s of shift, and a p electron −0.4."]}, "run_times": {"this_property": ["r²SCAN single point with electric field gradients (9 atoms, 2,299 k-points): 20 s on 16 vCPUs (AMD EPYC).", "r²SCAN single point with electric field gradients (9 atoms, 1,215 k-points): 34 s on 4 vCPUs (AMD EPYC).", "r²SCAN single point (9 atoms, 539 k-points): 26 s on 4 vCPUs (AMD EPYC).", "Together these used 9.3 vCPU-minutes."]}}